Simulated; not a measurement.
{"formula": "Tb3Pd7P4", "space_group": "C2/m", "property": "surface energy and work function", "of": {"face": "(0 0 1)", "terminations": ["Pd, with Pd at 0.61 Å and Tb at 1.34 Å beneath it as cut", "Pd, with Tb at 0.73 Å beneath it as cut"]}, "method": {"name": "r²SCAN on a slab", "program": "our DFT code", "known_error": "In our r²SCAN tests, work functions were 0.2 eV too low on average and up to 0.7 (37 faces of 16 crystals), and five elements' mean surface energies within 21% of measurement; compounds' are untested."}, "notes": ["The surface stress is rough: in our test on one face of a metal, it went from 0.8 to 1.9 N/m with the mesh and the thickness.", "The slab's two sides differ, so its energy and stress are their means, and any pair of numbers is in the order of the terminations.", "The slab is bare and stoichiometric. A learned potential (PET-OMat) chose its cut and starting positions, from which r²SCAN relaxed it, with its middle held. A reconstruction may have been missed, and no other thickness was tried.", "The remaining notes are on the crystal's structure and ground state.", "Tb is calculated as trivalent, with its 4f electrons held in the core, so their moment and levels are left out. Its PAW file is pslibrary's, regenerated with an added f projector that was set by agreement with VASP."], "values": {"mean_surface_energy_J_per_m2": 1.31, "work_function_eV": [3.85, 3.67], "mean_tensile_surface_stress_averaged_over_directions_N_per_m": 0.1, "outer_atoms_move_out_from_slab_middle_A": [{"Pd": -0.2}, {"Pd": -0.37}]}, "structure": {"cell": {"a": 15.342, "b": 3.994, "c": 9.37, "beta": 125.7}, "sites": [["Tb", "2a", 0, 0, 0], ["Tb", "4i", 0.3197, 0, 0.3236], ["Pd", "2c", 0, 0, 0.5], ["Pd", "4i", 0.1671, 0, 0.4193], ["Pd", "4i", 0.3044, 0, 0.9698], ["Pd", "4i", 0.4906, 0, 0.7161], ["P", "4i", 0.1057, 0, 0.8193], ["P", "4i", 0.3412, 0, 0.7466]], "relaxed_in": "r²SCAN", "starting_structure": "a calculated one from the Materials Project", "slab": {"atoms": 28, "thickness_A": 15.2, "surface_cell": {"a": 3.99, "b": 7.93, "gamma": 104.6}}}, "ground_state": {"method": "r²SCAN", "program": "our DFT code", "energy_above_hull_meV_per_atom": 1, "magnetic_order_without_4f_moments": "none"}, "notes_on_the_results": {"notes": ["The cut breaks 26.1 Tb–Pd (3.01 to 3.04 Å), 16.3 Pd–Pd (2.87 to 3.07 Å) and 9.8 Pd–P (2.43 to 2.64 Å) bonds per nm², for the two new faces together.", "Another cut of this face gives 1.31 J/m²."]}, "run_times": {"this_property": ["The learned potential PET-OMat, first guess at the structure, which DFT may not use (14 atoms): 12 s on 4 vCPUs (AMD EPYC).", "The learned potential PET-OMat, screening and relaxations of candidate slabs, 3 runs (at most 112 atoms): from 45 s (1 face) to 7.3 min (14 faces) on 16 vCPUs (AMD EPYC), summing to 9.7 min.", "Our DFT code, r²SCAN relaxation in a fixed cell, 4 runs (cell with vacuum): from 61 s (28 atoms, 50 k-points, 5 steps) to 2.1 min (70 atoms, 15 k-points, 5 steps) on 16 vCPUs (AMD EPYC), summing to 6.3 min.", "Our DFT code, r²SCAN single point, 8 runs: from 51 s (14 atoms, 882 k-points) to 2.4 min (28 atoms, 504 k-points) on 16 vCPUs (AMD EPYC), summing to 12 min.", "Together these used 7.4 vCPU-hours.", "These runs were for 4 cuts of its faces together."]}}